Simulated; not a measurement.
{"formula": "ZrIrPdZn", "space_group": "F-43m", "property": "Bader charges", "method": {"name": "r²SCAN, with Bader's analysis of the density", "program": "our DFT code", "known_error": "In our tests on over 100 crystals, our DFT code's and VASP's mean charges of an element differed by 0.01 e in the median, and by about 0.3 e at most, in perchlorates, where our DFT code's match a calculation with all the electrons."}, "notes": ["A Bader charge is not an oxidation state: in a salt it's usually smaller, and in an alloy it also counts how the atoms share the space.", "Our own script averages the atoms' charges, and gives any maximum of the density on a bond between two like atoms of a non-metal or metalloid to those atoms.", "Electrons between the atoms, as in an electride, count as an atom's unless the density has a maximum there.", "The values leave out spin–orbit coupling."], "values": {"mean_charges_e": {"Zr": 1.78, "Ir": -1.43, "Pd": -0.7, "Zn": 0.35}, "mean_basin_volumes_Å3": {"Zr": 12.2, "Ir": 22.0, "Pd": 17.8, "Zn": 12.1}}, "structure": {"cell": {"a": 6.349}, "sites": [["Zr", "4a", 0, 0, 0], ["Ir", "4c", 0.25, 0.25, 0.25], ["Pd", "4d", 0.75, 0.75, 0.75], ["Zn", "4b", 0.5, 0.5, 0.5]], "relaxed_in": "r²SCAN", "starting_structure": "a calculated one from the Alexandria database"}, "ground_state": {"method": "r²SCAN", "program": "our DFT code", "energy_above_hull_meV_per_atom": 81, "magnetic_order": "none"}, "run_times": {"this_property": ["Our DFT code, r²SCAN single point with Bader charges (4 atoms, 15×15×15 k-mesh): 29 s on 4 vCPUs (Intel Xeon)."]}}